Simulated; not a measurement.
{"formula": "La3Mo2O10", "space_group": "P1", "property": "magnetic ground state among collinear orders", "method": {"name": "r²SCAN+U (U = 2.7 eV on Mo)", "program": "dft", "known_error": "On oxides and halides with a U in our tests, it told rightly whether a magnet has a net moment or is an antiferromagnet in 158 of 184, missed measured ordered moments by 0.3 μB on average, and gave an order to 10 of 11 that really have none."}, "notes": ["The moments are spins alone, and a site's is that within a sphere whose radius is about 0.4 of its atom's shortest bond. That holds only a third to three quarters of a 4d or 5d ion's spin.", "A label such as Mo1 counts that element's sites, in the structure's order.", "The gap in r²SCAN+U may be too narrow, but a U on Mo or W can also open a gap in a crystal that is really a metal.", "A U can give moments to a compound with one d electron that really has none, as it does the metal SrVO₃, and VO₂, whose ions really pair."], "caution": "Some of these results are doubtful; see the notes after them.", "structure": {"cell": {"a": 5.535, "b": 6.474, "c": 7.045, "alpha": 83.44, "beta": 67.57, "gamma": 67.5}, "sites": [["La", "1a", 0, 0, 0], ["La", "1a", 0.2412, 0.4241, 0.2128], ["La", "1a", 0.6198, 0.216, 0.5926], ["Mo", "1a", 0.4391, 0.853, 0.3791], ["Mo", "1a", 0.8017, 0.5679, 0.8273], ["O", "1a", 0.1057, 0.378, 0.8891], ["O", "1a", 0.1176, 0.0571, 0.3198], ["O", "1a", 0.3618, 0.951, 0.6388], ["O", "1a", 0.3874, 0.5741, 0.4345], ["O", "1a", 0.4368, 0.7031, 0.0108], ["O", "1a", 0.5785, 0.1291, 0.2955], ["O", "1a", 0.666, 0.2957, 0.9007], ["O", "1a", 0.8085, 0.7143, 0.1947], ["O", "1a", 0.8523, 0.498, 0.5741], ["O", "1a", 0.8558, 0.8282, 0.7761]], "relaxed_in": "r²SCAN+U (U = 2.7 eV on Mo)", "starting_structure": "a calculated one from the Alexandria database"}, "values": {"magnetic_order": "ferromagnetic", "kind_of_order_is_decided_in_this_method": false, "net_moment_μB_per_formula_unit": 1.0, "magnetisation_T": 0.054, "site_moments_μB": {"Mo1": 0.48, "O4": 0.03}, "list_of_orders": [{"order": "spins opposed in none of the Mo1–Mo1 pairs at 5.53 Å, all at 6.47 Å and none at 7.04 Å", "energy_meV_per_magnetic_atom": -0.1}, {"order": "spins opposed in all of the Mo1–Mo1 pairs at 5.53 Å, all at 6.47 Å and none at 7.04 Å", "energy_meV_per_magnetic_atom": 0.0}, {"order": "spins opposed in none of the Mo1–Mo1 pairs at 5.53 Å, all at 6.47 Å and all at 7.04 Å", "energy_meV_per_magnetic_atom": 0.0}, {"order": "parallel spins", "energy_meV_per_magnetic_atom": 0}]}, "ground_state": {"method": "r²SCAN+U", "program": "dft", "energy_above_hull_meV_per_atom": 47}, "notes_on_the_results": {"notes": ["By their coarse meshes of k-points, the list's energies can be several meV off.", "The lowest orders that were compared lie within 1 meV per magnetic atom of each other, so in this method the crystal would order only below about 10 K, if at all, unless other pairs of spins couple more strongly.", "Learned potentials relaxed some other structures of this formula and put them higher, and DFT didn't calculate them, so one may still be lower.", "The magnetic order is undecided, since the lowest states are too close to rank with confidence. One of them has opposed spins and no net moment, and the values are for another.", "No state is clearly lower than this one, of those found from nine collinear starts. The list's distances and energies, per magnetic atom, are from rougher runs with fewer k-points, on the structure relaxed from parallel spins. With the full k-points, and relaxed only where that promised a gain, the best other state lies 0.1 meV per magnetic atom lower. That is so slight that parallel spins are shown by convention. The gap depends on the order: in r²SCAN+U and on the same k-points, another state, with opposed spins and no net moment, has a gap that is 0.07 eV wider. The list leaves out further states, from 0.0 up. The atoms that count as magnetic here are half of the Mo.", "The electrons with a U may settle in several states, and this is the lowest that a search found in this cell."]}}